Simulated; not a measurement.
{"formula": "Mg2HfPd9", "space_group": "P4/mmm", "property": "plasma frequency and Fermi velocity", "method": {"name": "r²SCAN", "program": "The DFT code and BoltzTraP2 26.3.1", "known_error": "In our tests on 28 metals, its plasma frequencies missed the measured ones by 13% in the median and were mostly too high, most of all in the magnets Fe and FeSn, at 1.7 and 2.6 times the measured."}, "notes": ["BoltzTraP2 interpolated the bands from 4908 irreducible k-points. The sums over the Fermi surface are at 300 K, without spin–orbit coupling. The plasma frequency is Drude's, unscreened. All electrons are taken to have one mean free path λ, which isn't calculated. Correlations that make electrons heavier are left out."], "structure": {"cell": {"a": 3.957, "c": 11.825}, "sites": [["Mg", "2g", 0, 0, 0.3366], ["Hf", "1a", 0, 0, 0], ["Pd", "1c", 0.5, 0.5, 0], ["Pd", "2e", 0, 0.5, 0.5], ["Pd", "2h", 0.5, 0.5, 0.3327], ["Pd", "4i", 0, 0.5, 0.1665]], "relaxed_in": "r²SCAN", "starting_structure": "a calculated one from the Alexandria database"}, "values": {"plasma_frequency_eV": 4.49, "rms_fermi_velocity_1e5_m_per_s": 3.79, "resistivity_times_mean_free_path_1e-16_ohm_m2": 11.4, "lowest_plasma_frequency_eV": 3.8, "highest_plasma_frequency_eV": 4.79, "resistivity_times_mean_free_path_along_best_axis_1e-16_ohm_m2": 10.4, "resistivity_times_mean_free_path_along_worst_axis_1e-16_ohm_m2": 14.0}, "ground_state": {"method": "r²SCAN", "program": "dft", "energy_above_hull_meV_per_atom": 10, "magnetic_order": "none"}, "notes_on_the_results": {"notes": ["The plasma frequency is 4.79 eV in the ab plane and 3.80 along c, with a root mean square of 4.49. On their own k-mesh, these sums have 0.83 states per eV and atom at the Fermi level.", "The resistivity times λ is 10.4 × 10⁻¹⁶ Ω m² in the ab plane and 14.0 along c, with a harmonic mean of 11.4."]}, "run_times": {"this_property": ["r²SCAN single point with band energies (12 atoms, 256 k-points, bands at 56 k-points): 21 s on 4 vCPUs (AMD EPYC).", "r²SCAN single point with band energies, 17 runs (12 atoms, 256 k-points): from 14 s (bands at 300 k-points) to 32 s (bands at 818 k-points) on 16 vCPUs, summing to 6.8 min.", "BoltzTraP2, band interpolation and Boltzmann transport, 5 runs (12 atoms, 9 bands): from 6 s (56 irreducible k-points) to 25 s (1,800 irreducible k-points) on 4 vCPUs (Intel Xeon), summing to 53 s.", "BoltzTraP2, band interpolation and Boltzmann transport (12 atoms, 9 bands, 4,908 irreducible k-points): 2.2 min on 32 vCPUs (AMD EPYC).", "Together these used 3.1 vCPU-hours."]}}